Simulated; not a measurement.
{"material": "amorphous As₂₆Ge₂₁Te₄₈S₅", "family": "selector and phase-change alloys", "design": {"base": "Te", "second": "As", "second_percent": 26, "third": "Ge", "third_percent": 21, "fourth": "S", "fourth_percent": 5}, "nominal_atomic_percent": {"As": 26.0, "Ge": 21.0, "S": 5.0, "Te": 48.0}, "method": "A learned potential (a NEP) cooled 6 melts of about 100 atoms (starting temperature 1200 K) at 0.7 K/ps, under 0.3 GPa, and another, PET-MAD, annealed them. r²SCAN+rVV10 then relaxed each glass's atoms and volume at 0 K. The melts were cooled under a load, which was chosen to bring six trial glasses near their measured densities. So fast a quench leaves more disorder than a real glass has, and the composition may really crystallise or unmix. VASP then calculated the cells in r²SCAN+rVV10 at one k-point, without spin. A cell counts as relaxed if no force is over 0.15 eV/Å. A learned potential proposes how the ions follow a strain or a field, and directions in which it slides are pinned. That can leave one cell's modulus a fifth too high. The moduli are Voigt's averages, an upper bound. Neighbours are counted within 0.4 Å of the sum of their covalent radii but not across four-membered rings, and their means are over the atoms. The mean bond length averages each kind of bond's median. The formation energy is from the elements' crystals and molecules, whose runs had their own cutoff and k-meshes, with no correction. The electrons' responses are plain r²SCAN's. The spectrum is of independent electrons on a finer mesh, with the empty bands raised by HSE06's shift. Tauc's line is fitted where α is 100,000 to 400,000 per cm. The index is at 1550 nm, from that spectrum alone. The index leaves out the defects' absorption, below the Tauc gap or under 0.25 eV in r²SCAN. A nearly gapless cell's index can be a fifth from the others'.", "check_against_measurements": {"summary": "Against measurements on chalcogenide films and glasses, this method's mean error, and its root-mean-square error in a change, were: density 3% low and 4% (32 cases, and 1 with no value); Young's modulus 14% low and 20% (32 cases); index 7% high and 11% (18 cases); dielectric constant κ 4% high and 24% (8 cases, and 2 with no value); Tauc gap 22% low and 29% (27 cases). Over amorphous materials of all sorts, they were 1% high and 2% for 50 bond lengths, and 1% high and 13% for 53 coordination numbers. Between like materials the Tauc gap did no better than predicting no change. There were too few cases to judge dielectric constant κ. No formation energy or thermal conductivity was compared.", "properties": {"density": {"bar": "met", "least_change_taken_as_resolved": "10%"}, "Young's modulus": {"bar": "missed, with an error in a change of 20%, against a bar of 13% and 44% for predicting no change", "least_change_taken_as_resolved": "22%"}, "refractive index": {"bar": "missed, with an error in a change of 11%, against a bar of 3.5% and 22% for predicting no change", "least_change_taken_as_resolved": "13%"}, "mean bond length": {"bar": "missed, with an error in a change of 2.7% among films, against a bar of 2% and 22% for predicting no change", "least_change_taken_as_resolved": "4%"}, "mean coordination number": {"bar": "missed, with an error in a change of 13% (15% among films), against a bar of 10% and 69% for predicting no change", "least_change_taken_as_resolved": "17%"}}, "failed": {"Tauc gap, between like materials": "an error in a change of 29%, against a bar of 9% and 24% for predicting no change"}}, "remarks": ["Tauc's line is fitted to the cells' mean r²SCAN spectrum of independent electrons, raised by that much, where α is 100,000 to 400,000 cm⁻¹."], "density_g_per_cm3": {"mean": 5.097, "standard_error": 0.042, "cells": 6}, "youngs_modulus_gpa": {"mean": 20.735, "standard_error": 1.175, "cells": 6}, "refractive_index": {"mean": 4.026, "standard_error": 0.168, "cells": 4}, "static_dielectric_constant": {"mean": 20.515, "standard_error": 4.022, "cells": 3}, "tauc_gap_ev": {"mean": 0.728, "standard_error": 0.097, "cells": 4}, "mean_coordination": {"mean": 2.713, "standard_error": 0.007, "cells": 6}, "mean_bond_length_angstrom": {"mean": 2.59, "standard_error": 0.003, "cells": 6}, "formation_energy_ev_per_atom": {"mean": 0.053, "standard_error": 0.003, "cells": 6}, "reuss_lower_bound_on_youngs_modulus_gpa": 18.719, "neighbours": {"As": {"As": {"number": 1.154, "median_distance_angstrom": 2.495}, "Ge": {"number": 0.5, "median_distance_angstrom": 2.484}, "S": {"number": 0.051, "median_distance_angstrom": 2.266}, "Te": {"number": 1.333, "median_distance_angstrom": 2.644}}, "Ge": {"As": {"number": 0.619, "median_distance_angstrom": 2.484}, "Ge": {"number": 0.254, "median_distance_angstrom": 2.51}, "S": {"number": 0.421, "median_distance_angstrom": 2.267}, "Te": {"number": 2.5, "median_distance_angstrom": 2.641}}, "S": {"As": {"number": 0.267, "median_distance_angstrom": 2.266}, "Ge": {"number": 1.767, "median_distance_angstrom": 2.267}}, "Te": {"As": {"number": 0.722, "median_distance_angstrom": 2.644}, "Ge": {"number": 1.094, "median_distance_angstrom": 2.641}, "Te": {"number": 0.319, "median_distance_angstrom": 2.819}}}, "spectrum": {"note": "Near and below the gap it includes the defect states that so fast a quench leaves.", "photon_energy_ev": [0.2, 0.7, 1.2, 1.7, 2.2, 2.7, 3.2, 3.7], "epsilon_2": [0.0, 0.419, 5.332, 9.535, 12.395, 13.284, 13.025, 12.562]}, "notes_on_the_results": {"remarks": ["Cell 4 gave no response to a field. The electrons didn't reach self-consistency.", "HSE06's highest filled and lowest empty levels at Γ, which may be a defect's, lie 0.64, 0.81, 0.89, 0.92 eV apart in the cells. It puts the six levels on each side of the gap 0.34 eV further apart, on average, than r²SCAN does.", "The cells' own indices are 3.769, 3.716, 4.413, 4.170, and those cells' mean density is 5.086 g/cm³.", "These cells' mean spectrum absorbs at the index's wavelength (α is about 10,000 cm⁻¹), so that figure is the real part."]}, "run_times": ["melt and quench on a learned NEP in LAMMPS, and an anneal on PET-MAD-S 1.6, 6 runs (100 atoms): 896 to 1,293 s each on 4 vCPUs (AMD EPYC).", "r²SCAN+rVV10 relaxation in VASP, 6 runs (100 atoms): 661 to 1,878 s each on 16 vCPUs (AMD EPYC, Intel Xeon).", "r²SCAN response to a field in VASP, 3 runs (100 atoms): 1,800 to 4,118 s each on 16 vCPUs (AMD EPYC, Intel Xeon).", "r²SCAN+rVV10 force constants in VASP, 3 runs (100 atoms): 749 to 836 s each on 16 vCPUs (AMD EPYC, Intel Xeon).", "r²SCAN+rVV10 elastic constants in VASP, 6 runs (100 atoms): 884 to 1,396 s each on 16 vCPUs (AMD EPYC).", "HSE06 levels in VASP, 4 runs (100 atoms): 147 to 192 s each on 16 vCPUs (AMD EPYC, Intel Xeon).", "r²SCAN optical spectrum in VASP, 4 runs (100 atoms): 523 to 1,053 s each on 16 vCPUs (AMD EPYC, Intel Xeon).", "r²SCAN response to a field in VASP, with no result: 7,635 s on 16 vCPUs (AMD EPYC)."]}